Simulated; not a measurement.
{"formula": "CaAlTaO5", "space_group": "C2/c", "property": "point defect", "of": {"defect": "Ta vacancy"}, "method": {"name": "r²SCAN supercell at one k-point, searched from several starting structures in PBEsol, corrected for its size, and set against HSE06's band edges", "program": "VASP 6.6.1, with our DFT code for the band edges and the permittivity, and pydefect 0.10.1 for the correction", "known_error": "This sort of defect wasn't checked systematically, but donors' levels deeper than 0.1 eV were 0.4 eV from measured ones on average, and anion vacancies' 0.6 eV, and localised holes were up to 0.8 eV too deep; formation energies were 0.5 eV off for Schottky and Frenkel pairs, nearly all in halides, and a like calculation of neutral oxygen vacancies was 0.8 eV off."}, "notes": ["Charges from +3 to −5 were calculated, in a supercell of 80 atoms whose images lie 10.3 Å apart. There, at one mean-value k-point, away from Γ, VASP relaxed 77 defect structures with PBEsol, and then, with r²SCAN, the best at each charge that the defect held. A relaxation stops, often at its first step in the second functional, once it is predicted to gain under 4 meV more in the first or 8 meV in the second, and that gain is counted. One that runs out of steps may have up to 50 meV left. The size correction (after Kumagai and Oba) uses a static permittivity of 12 to 55 by axis.", "The remaining notes are on the crystal's structure and ground state.", "In a wide-gap oxide of Ti, V, Nb, Ta, Mo or W, the gap in r²SCAN is typically 0 to 15% below the measured edge of absorption, by our tests."], "caution": "Some of these results are doubtful; see the notes after them.", "values": {"host_band_gap_eV": 5.54, "stable_charges": null, "transition_levels": [{"charges": "+3/+1", "above_valence_band_eV": null, "below_conduction_band_eV": null}, {"charges": "+1/0", "above_valence_band_eV": null, "below_conduction_band_eV": null}, {"charges": "0/-1", "above_valence_band_eV": null, "below_conduction_band_eV": null}, {"charges": "-1/-3", "above_valence_band_eV": null, "below_conduction_band_eV": null}, {"charges": "-3/-4", "above_valence_band_eV": null, "below_conduction_band_eV": null}, {"charges": "-4/-5", "above_valence_band_eV": 3.15, "below_conduction_band_eV": 2.4, "kind": "hole localised at the defect"}], "formation_energy_with_fermi_level_at_valence_band_top_eV": {"+3": 3.15, "+2": 5.11, "+1": null, "0": 8.69, "-1": null, "-2": 13.26, "-3": 14.64, "-4": 17.58, "-5": 20.73}, "formation_energy_with_fermi_level_in_mid_gap_eV": 6.32, "growth_for_these_energies": {"favours_the_defect": "most", "chemical_potentials_from_elements_at_0_K_eV": {"Ta": -8.53}, "in_equilibrium_with": ["the phases into which the crystal would decompose, in its place", "O₂ gas at 1000 K and 1 bar", "solid Al₂O₃ from the Materials Project", "solid CaTa₂O₆ from the Materials Project", "solid Ca₂AlTaO₆ from OQMD"]}, "opposite_growth": {"chemical_potentials_from_elements_at_0_K_eV": {"Ta": 0.0}, "in_equilibrium_with": ["the phases into which the crystal would decompose, in its place", "elemental Ta"], "adds_to_formation_energy_eV": 8.54}, "unpaired_electrons": {"+3": 0, "+1": 0, "0": 1, "-1": 0, "-3": 0, "-4": 1, "-5": 0}, "capture_of_a_carrier": {"charge_before": -4, "captures": "electron", "zero_phonon_line_eV": 2.4, "relaxation_energy_eV": 1.16, "mean_phonon_energy_meV": 58, "huang_rhys_factor": 20.1, "classical_barrier_to_nonradiative_capture_eV": 0.33, "emission_peak_if_radiative_eV": 1.23, "emission_width_at_300_K_eV": 0.68}}, "structure": {"cell": {"a": 6.719, "b": 8.939, "c": 7.368, "beta": 114.4}, "sites": [["Ca", "4e", 0, 0.3325, 0.25], ["Al", "4e", 0, 0.6835, 0.25], ["Ta", "4a", 0, 0, 0], ["O", "4e", 0, 0.0744, 0.25], ["O", "8f", 0.1037, 0.2038, 0.6128], ["O", "8f", 0.1913, 0.4419, 0.9127]], "relaxed_in": "r²SCAN", "starting_structure": "a calculated one from the Materials Project"}, "ground_state": {"method": "r²SCAN", "program": "our DFT code", "energy_above_hull_meV_per_atom": 7, "magnetic_order": "none"}, "notes_on_the_results": {"notes": ["Aligned by the mean electrostatic potential, HSE06's valence-band top lies 0.76 eV below r²SCAN's, and its conduction-band bottom 0.31 eV above r²SCAN's, whose gap is 4.47 eV with the supercell's settings. These values leave out spin–orbit coupling, which narrows the ground state's gap by 0.05 eV. Unless it is said below, a deep level stays put while those edges move, so its depth changes by that edge's shift.", "The level (−3/−4) isn't settled, since if the localised hole comes out too deep, it comes out too near the valence band. The crossing (−3/−5) doesn't depend on that, and lies 3.05 eV above the valence-band top. At the level (−4/−5) the hole is localised on a single O (one with 1 Al and 2 Ca neighbours). Its energy is taken from the orbital that it empties, in the distorted cell with that orbital filled, since r²SCAN would spread it out, and moves with the valence-band top from r²SCAN to HSE06.", "At a charge of −5, its 6 nearest O (at first 1.96 to 2.00 Å away) move by 0.1 to 0.6 Å outwards. At a charge of −3, one Ca atom nearby moves 3.3 Å, into the empty site, and then has 6 O at 2.14 to 2.36 Å, and two O have formed a bond of 1.51 Å. At a charge of 0, with one unpaired electron and 86% of the atoms' spin on three O, one O atom nearby moves 2.3 Å, into the empty site, and then has 2 O at 1.35 to 1.49 Å. At a charge of +3, one O atom nearby moves 1.5 Å, and then has 2 O at 1.44 to 1.49 Å, while one other O atom moves 1.5 Å, and 6 atoms have between them formed 4 O–O bonds of 1.44 to 1.49 Å. At a charge of −4 the defect has the localised hole. 86% of its orbital is on one O. The O's bond to Al, of 1.69 Å, lengthens by 0.09 Å, and its 2 bonds to Ca, of 2.17 to 2.21 Å, lengthen by between 0.24 and 0.27 Å.", "At a charge of −1 it or the atoms near it can rearrange, but the best such structure that was found misses being stable by 0.11 eV where it comes nearest: one O atom nearby moves 1.8 Å, into the empty site, and then has 2 O at 1.42 to 1.52 Å.", "These energies put the crystal 7 meV per atom above its competing phases of other formulas, which is within the functional's error, so it is taken as level with them, which narrows the chemical potentials' range or fixes them.", "At a charge of −4 the defect can capture an electron from the conduction-band bottom, which frees 2.40 eV. The atoms then move, by 3.2 amu^½ Å in mass-weighted distance, and give 1.16 eV to phonons, so the emission peaks at 1.23 eV. Of that relaxation, 0.30 eV is the correction for the cell's size, mostly for the ions' polarisation beyond it. The motion and its forces are only those within the cell. By the forces that set off that motion, the phonons' mean energy is 58 meV, and so the Huang–Rhys factor is 20. That makes the band 0.61 eV wide at half its height in the cold, and 0.68 eV at 300 K. The two states' parabolas cross 0.33 eV up, which is the classical barrier to capture without light. Any error in HSE06's gap passes into these energies. Stiff modes rule the phonons' mean energy, so the Huang–Rhys factor is a lower bound. The electron is taken from its band's edge, though by this method it first traps itself in this crystal, by 0.36 eV, which would lower the zero-phonon line by as much. In our tests in GaN, this method's emission peaks were 0.15 to 0.9 eV too low.", "At a charge of −3 or above, the vacancy's holes can bond the anions around it in many ways. So further starting structures brought those anions together, or moved one towards the empty site. The most promising new structures, if any, were also relaxed in r²SCAN, and count where it finds them clearly lower. A still lower one isn't ruled out. At a charge of −5 the correction for the cell's size is 3.4 eV. It takes the charge as a point, and hasn't been tested here at so high a charge, so what rests on that state is less sure than usual.", "The closed shell at a charge of +1 came out unstable beside a stable open one, from whose structure it wasn't started. So a lower form or spin of it may have been missed, and its energy and levels aren't settled. The closed shell at a charge of −1 came out unstable beside a stable open one, from whose structure it wasn't started. So a lower form or spin of it may have been missed, and its energy and levels aren't settled. With the Fermi level at the conduction-band bottom, Al on Ta's site and a distant vacancy of Al together cost 3.8 eV less, so there this vacancy may turn into such a pair. By this method a hole also traps itself in the perfect crystal, by 1.01 eV, so no more than the rest of its depth binds it to the defect.", "These numbers aren't settled, and are only for information. The charges that came out stable are +3, 0, −3, −4 and −5. With the Fermi level at the valence-band top, the formation energy came out at 6.97 eV at a charge of +1 and 10.78 eV at −1. Counted from the valence-band top, the runs put the level (+3/0) at 1.85 eV, the level (0/−3) at 1.99 eV and the level (−3/−4) at 2.94 eV.", "O₂ is taken as no richer than at 1000 K and 1 bar, and all else is at 0 K. With the Fermi level less than 1.40 eV below the conduction-band bottom its energy is below zero, so it would form until it had pushed the Fermi level back.", "The size correction reaches 3.5 eV, so the energy at a charge of −5 is less sure. The charge −4 is stable by only 0.10 eV, which is within this method's error, so it may not be stable at all. Its structure at a charge of +1 isn't described here, and may differ by bonds that are broken or made. At a charge of −3 it has in effect become Ca on Ta's site beside a vacancy of Ca. No barrier to that change was calculated, so a plain vacancy may persist, with other levels. Only the nearest neighbours are listed, so longer bonds may be left out. In such a compound of Ta, HSE06's gap may be too wide as well as too narrow, and the levels' depths err with it. The edges' error also passes into the formation energies of charged states, and of those with a shallow or localised carrier."]}, "run_times": {"this_property": ["Our DFT code, r²SCAN single point (16 atoms, 48 k-points): 11 s on 4 vCPUs (Intel Xeon Platinum 8488C).", "Our DFT code, HSE06 single point with band energies (16 atoms, 30 k-points, bands at 2 k-points): 37 s on 16 vCPUs (AMD EPYC).", "Our DFT code, r²SCAN single point with band energies (16 atoms, 96 k-points, bands at 4 k-points): 16 s on 4 vCPUs (AMD EPYC).", "Our DFT code, r²SCAN DFPT Γ-point phonons, permittivity and Born charges with their ground state (16 atoms, 48 k-points, further k-points of its own for the field's response): 32 s on 16 vCPUs (AMD EPYC).", "pydefect, finite-size charge corrections, 100 runs: 2 to 7 s each on 4 vCPUs, summing to 4.5 min.", "Its runs, timed or not, include those on the perfect crystal, and any on an element, but not those behind its hull of competing phases."]}}